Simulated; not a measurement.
{"property": "capture of carriers at a defect's level", "host": "monoclinic HfO₂", "formula": "HfO2", "space_group": "P2_1/c", "defect": "In on a site of Hf next to Si on a site of Hf", "symbol": "In_Hf–Si_Hf", "level": "(0/-1)", "series": ["Capture at the levels of In_Hf–Si_Hf in monoclinic HfO₂", "Capture at the (0/-1) level of In_Hf in monoclinic HfO₂, alone and with a neighbouring defect", "Capture at the (0/-1) level of Si_Hf in monoclinic HfO₂, alone and with a neighbouring defect"], "method": "Every value is calculated by DFT, and not measured, in our plane-wave PAW DFT code. Each is under its method's name: the screened hybrid HSE06; DD-r²SCAN, which is r²SCAN with a share of 1/ε∞ = 0.22 of unscreened exact exchange; the middle-range hybrid HISS; or plain r²SCAN, whose gap is too narrow. The cell has 144 sites, on r²SCAN's lattice, with one mean-value k-point and smooth cutoffs centred on 510 eV (HSE06 and HISS) and 540 eV (DD-r²SCAN and r²SCAN). Each charge's start came from a search of many sites, shapes and spins in r²SCAN and HSE06, on an earlier build. HSE06 relaxed those starts. To find two states that a downhill path joins, one charge's structure is then given the other charge and relaxed. Each method relaxed both states at those spins, and followed each along the line through the minima, with closed shells kept unpolarised. Lower electronic states were searched for at both minima's structures, and not at the other points. The points take a looser SCF tolerance than the default, which moved a test's energy by under 0.2 meV. Where the carrier leaves its orbital on the defect, the difference of the two curves is extended as a straight line. Levels have Kumagai and Oba's correction (Phys. Rev. B 89, 195205), and count from that method's own band edges. The ions beyond the cell are added, as a second vibration that a point charge displaces, to the relaxation energies, Huang–Rhys factors, light, barriers and cross-sections. Cross-sections follow Alkauskas, Yan and Van de Walle (Phys. Rev. B 90, 075202), on each method's anharmonic curves. All take HSE06's electron–phonon coupling with the bands within 26 meV of the edge, uncorrected for the cell's charge, and a point charge's Sommerfeld factor at HSE06's harmonic mean mass. That analysis is by our own code. There is no spin–orbit coupling, dispersion term, vibrational entropy or narrowing of the gap by vibrations.", "lab_check": {"result": "This kind missed most of the marks that were set before it was compared with measurements. Only its levels passed. The figures are HSE06's, mostly for Si, Ge and GaN, and no gate oxide or silicon nitride was checked.", "levels": "Passed in HSE06 and DD-r²SCAN, and missed in the other two. 55 of 57 were found, and missed by 0.13 eV on average (10% of the gap), and by up to 0.67. DD-r²SCAN's missed by 0.13, HISS's by 0.18 and r²SCAN's by 0.28. Differences within a host missed by 0.14 eV, which is 90% of their mean size, though those over 0.2 eV had the right sign in 93% of pairs. The only three in oxides (Ga₂O₃ and ZnO) were all about 0.4 eV too shallow (34 to 71% of their depth). HSE06's gaps of GaN and AlN are 8% too narrow, and the other hybrids' 5 to 16% too wide. Oxides' gaps may be further off.", "relaxation_energies": "Missed. 20 were too large by 0.17 eV on average (53% of the measured mean), as an offset and not a factor, and the other hybrids' were larger still. In GaN about 0.07 eV of that comes from how the measured ones are defined. Changes within a host were good to 28%, and those over 0.1 eV had the right sign in 96% of pairs. Ten phonon energies were 37% too low, largely as they leave out the ions beyond the cell.", "light": "Missed. All 16 energies were too low, by 0.45 eV on average (17%; DD-r²SCAN's missed by 12% and HISS's by 11%) and by up to 1.3 in ZnO, though changes over 0.2 eV within a host all had the right sign. Ten widths in GaN were within 11% on average, but their order was unreliable.", "cross_sections": "Missed badly. 30 of 44 got a value. The 16 that release under three times their relaxation energy were off by a median factor of 10, and by up to 10⁵. The other 14 were off by a median factor of about 6,000, and by up to 10¹⁰ or more, nearly all too low, as were all 7 at attractive centres.", "barriers": "Missed. The cross-sections' own had a value for only 11, which missed by 0.02 eV on average, or as much as their size. Of the 16 classical barriers on the curves, 8 were under 0.1 eV, and the rest were 0.12 to 2.3 eV. So a high barrier or a small cross-section here doesn't show that the real capture is slow."}, "known_error": "A random sample, of 69 levels of 25 defects, was repeated in HSE06 in a cell about twice as large, at one k-point. In gaps over 2 eV the levels moved by 0.3% of the gap on average, the relaxation energies by 1.5% of their mean and the barriers by 5% of theirs. In narrower gaps those were 1.3%, 7% and 27%, the last mostly in a few cases. Cross-sections typically moved under twofold, but at worst by over 10⁵ (in Ge). By the later, fuller set of those repeats, about one in nine distances between the minima, and one in seven Huang–Rhys factors, moved by 10% or more. Searching 26 crossings in all coordinates changed their barriers by about 20% of their mean, and lowered 5 by over 0.1 eV. In a small cell, VASP's HSE06 repeated 172 sums of the two relaxation energies to 0.3% of their mean in the wider gaps, and to 0.5% in the narrower. In one more it ended in another electronic state, and was 55% higher. A barrier that rests on an extended curve is rough. Searching 61 defects again, with three times the random moves, found a lower state at 7 of their 183 stable charges (4%).", "definitions": "Q is the mass-weighted distance along the straight line from the higher charge's minimum (x = 0) to the lower's (x = 1). A charge's relaxation energy is its energy at the other's structure above its own minimum. Its phonon energy is from the cell's curvature along Q about that minimum, and its Huang–Rhys factor counts the phonons in its relaxation. A barrier on the curves is the least classical energy at which the two states meet, with the carrier at its band's edge. Tunnelling or a crossing off the line can make a real activation energy far lower, and a repulsive centre's field adds to it. Marcus's is (released − λ)²/4λ, for the mean relaxation energy λ, where the two are within twofold. A capture is inverted if it releases more than the final charge's relaxation energy. Light's energies are vertical ones, between the level and that band's edge. They're given where they lie in the gap and both charges keep the carrier on the defect, and don't show that it glows. A width is at half height, for a Gaussian. It takes one vibration along the line for all those in the cell, and so is narrower than they would give wherever soft and stiff ones both take part. A cross-section is for direct capture by many phonons alone, into one final structure, and is the coefficient over √(3kT/m), with the density-of-states mass. It leaves out capture through excited or hydrogen-like states, other vibrations, Auger capture and light, so a real one can be far larger. The carrier is taken to be in its band, though many oxides trap holes by themselves. A host's atom between the sites, with an empty site beside it, has sometimes just swung aside by about 1 Å, with its bonds whole. A small v is a vacancy.", "notes_with_values_in_HSE06_unless_they_name_another_method": ["In this host HSE06 traps a hole with no defect, about 0.11 eV from its band's edge. So a defect binds one only by as much as its level is deeper than that.", "Some of these results are doubtful; see the notes after them."], "band_gap_eV": {"HSE06": 5.72, "DD-r²SCAN": 6.58, "HISS": 6.58, "r²SCAN": 4.59}, "level_above_valence_band_eV": {"HSE06": 1.18, "DD-r²SCAN": 1.63, "HISS": 1.65, "r²SCAN": 0.51}, "distance_between_the_minima_u½Å": {"HSE06": 5.84, "DD-r²SCAN": 6.18, "HISS": 6.26, "r²SCAN": 5.39}, "longest_move_of_an_atom_Å": {"HSE06": 0.53, "DD-r²SCAN": 0.58, "HISS": 0.58, "r²SCAN": 0.5}, "part_of_each_relaxation_energy_from_ions_beyond_the_cell_eV": 0.28, "states": [{"charge": 0, "net_spin_μB": 1, "structure_in_HSE06": "One In lies on a 7-fold site of Hf, with 6 O at 2.09 to 2.32 Å. One Si lies 0.47 Å from a 7-fold site of Hf, with 5 O at 1.66 to 1.84 Å. Those two atoms are 4.13 Å apart.", "relaxation_is_a_rough_one_from_an_extended_curve_in": "HSE06, DD-r²SCAN, HISS and r²SCAN", "relaxation_energy_eV": {"HSE06": 1.49, "DD-r²SCAN": 1.47, "HISS": 1.63, "r²SCAN": 1.26}, "phonon_energy_meV": {"HSE06": 25, "DD-r²SCAN": 30, "HISS": 31, "r²SCAN": 22}, "Huang_Rhys_factor": {"HSE06": 51.0, "DD-r²SCAN": 43.0, "HISS": 47.0, "r²SCAN": 48.0}}, {"charge": -1, "net_spin_μB": 0, "structure_in_HSE06": "One In lies on a 7-fold site of Hf, with 7 O at 2.10 to 2.54 Å. One Si lies on a 7-fold site of Hf, with 6 O at 1.72 to 2.18 Å. Those two atoms are 3.64 Å apart.", "relaxation_energy_eV": {"HSE06": 1.94, "DD-r²SCAN": 2.0, "HISS": 2.12, "r²SCAN": 1.67}, "phonon_energy_meV": {"HSE06": 29, "DD-r²SCAN": 30, "HISS": 31, "r²SCAN": 28}, "Huang_Rhys_factor": {"HSE06": 61.0, "DD-r²SCAN": 60.0, "HISS": 63.0, "r²SCAN": 53.0}}], "electron_capture": {"reaction": "In_Hf–Si_Hf(0) + e⁻ → In_Hf–Si_Hf(-1)", "centre": "neutral", "energy_released_eV": {"HSE06": 4.54, "DD-r²SCAN": 4.95, "HISS": 4.93, "r²SCAN": 4.07}, "Marcus's_barrier_eV": {"HSE06": 1.16, "DD-r²SCAN": 1.49, "HISS": 1.24, "r²SCAN": 1.16}, "emitted_light_eV": {"HSE06": 2.6, "DD-r²SCAN": 2.95, "HISS": 2.81, "r²SCAN": 2.4}, "its_width_at_0_K_eV": {"HSE06": 0.55, "DD-r²SCAN": 0.53, "HISS": 0.55, "r²SCAN": 0.53}, "doubts_on_the_cross_section": "The coupling along the line is very weak, as it is where symmetry forbids it, so other vibrations, or a band just past the edge, may carry the capture.", "direct_multiphonon_cross_section_at_300_K_cm²": {"HSE06": "under 1e-24", "DD-r²SCAN": "under 1e-24", "HISS": "under 1e-24", "r²SCAN": "under 1e-24"}, "in_HSE06": {"coupling_eV_per_u½Å": 0.0001, "coupling_taken_at": "In_Hf–Si_Hf(0)", "Sommerfeld_factor_at_300_K": 1.0}}, "hole_capture": {"reaction": "In_Hf–Si_Hf(-1) + h⁺ → In_Hf–Si_Hf(0)", "centre": "attractive", "energy_released_eV": {"HSE06": 1.18, "DD-r²SCAN": 1.63, "HISS": 1.65, "r²SCAN": 0.51}, "barrier_rests_on_an_extended_curve_in": "HSE06, DD-r²SCAN, HISS and r²SCAN", "barrier_on_the_curves_eV": {"HSE06": 0.03, "DD-r²SCAN": 0.01, "HISS": 0.0}, "Marcus's_barrier_eV": {"HSE06": 0.04, "DD-r²SCAN": 0.0, "HISS": 0.01, "r²SCAN": 0.15}, "absorbed_light_that_frees_the_carrier_eV": {"HSE06": 3.12, "DD-r²SCAN": 3.63, "HISS": 3.77, "r²SCAN": 2.19}, "doubts_on_the_cross_section": "A value over 1.4e-14 cm² passes what s-wave scattering allows at 300 K, so it only shows that the capture is very fast.", "direct_multiphonon_cross_section_at_300_K_cm²": {"HSE06": 6e-14, "DD-r²SCAN": 1.2e-13, "HISS": 1.8e-13, "r²SCAN": 4.5e-16}, "its_range_among_the_hybrids_in_decades": 0.5, "in_HSE06": {"coupling_eV_per_u½Å": 0.0082, "coupling_taken_at": "In_Hf–Si_Hf(0)", "Sommerfeld_factor_at_300_K": 15.0, "coefficient_at_300_K_cm³_per_s": 4e-07, "cross_section_cm²": {"150 K": 1.1e-13, "450 K": 4.2e-14}, "its_activation_energy_near_300_K_eV": -0.02}}, "agreement_between_methods": {"the_level_lies": {"in the gap's lower half": "HSE06, DD-r²SCAN, HISS and r²SCAN"}, "the_lower_barrier_on_the_curves_is": {"the hole's": "HSE06, DD-r²SCAN, HISS and r²SCAN"}, "the_electron's_capture_is": {"inverted": "HSE06, DD-r²SCAN, HISS and r²SCAN"}, "the_hole's_capture_is": {"not inverted": "HSE06 and r²SCAN", "inverted": "DD-r²SCAN and HISS"}, "range_of_λ_among_the_hybrids_as_percent_of_its_mean": 9}, "atoms_in_HSE06": {"orbital_that_takes_the_carrier": "By Löwdin's projections at x = 0.4 and one k-point, which can make like atoms differ, it has 41% on O13 (mostly p) and 39% on O2 (mostly p), and 6% on the half of the atoms that is furthest from the defect.", "bonds_and_near_distances_that_change_most_Å_from_0_to_-1": ["O2–In1 2.949 → 2.235", "O12–Si1 2.623 → 1.913", "O2–O13 2.10 → 2.56", "O3–Si1 1.772 → 2.179", "O5–Hf2 2.466 → 2.736", "O11–In1 2.319 → 2.537", "Hf1–O12 2.115 → 2.318"], "columns": "atom | place at x = 0, in Å from the defect's middle | move to x = 1, in Å | moments at x = 0 and 1, in μB | Bader charges likewise", "nearest_atoms": ["In1 | -1.39 1.49 0.31 | 0.22 -0.15 0.01 | 0.01 0.00 | 2.01 2.04", "Si1 | 1.39 -1.49 -0.31 | 0.02 0.34 0.02 | 0.01 0.00 | 3.28 3.26", "O1 | -0.10 -2.23 -0.39 | 0.07 0.06 -0.04 | 0.01 0.00 | -1.52 -1.49", "O2 | 1.10 -0.06 0.60 | -0.41 0.19 -0.01 | 0.48 0.00 | -1.19 -1.51", "O3 | 2.48 -2.52 -1.27 | 0.09 -0.13 -0.11 | 0.00 0.00 | -1.53 -1.42", "O4 | 0.91 -0.57 -1.81 | -0.07 0.05 -0.09 | 0.02 0.00 | -1.47 -1.47", "O5 | 2.15 -2.37 1.12 | 0.05 0.22 -0.10 | 0.00 0.00 | -1.51 -1.51", "O6 | -0.15 2.98 -0.45 | 0.00 0.01 -0.02 | 0.00 0.00 | -1.33 -1.34", "O7 | -1.97 0.01 -1.09 | -0.03 0.00 -0.03 | 0.00 0.00 | -1.37 -1.38", "O8 | -0.54 2.10 2.16 | 0.02 0.04 0.03 | 0.00 0.00 | -1.34 -1.35", "O9 | -2.97 2.64 1.33 | 0.04 -0.03 -0.01 | 0.00 0.00 | -1.40 -1.40", "O10 | -2.45 -0.09 1.53 | 0.00 -0.01 0.00 | 0.00 0.00 | -1.39 -1.39", "O11 | -2.54 2.59 -1.38 | 0.00 0.01 -0.03 | 0.00 0.00 | -1.40 -1.39", "O12 | 3.29 0.10 -1.19 | -0.36 -0.25 0.30 | 0.00 0.00 | -1.38 -1.49", "O13 | 2.88 0.12 1.69 | 0.06 0.10 0.13 | 0.43 0.00 | -1.09 -1.34", "Hf1 | 4.20 -1.46 -2.29 | -0.04 -0.08 0.02 | 0.00 0.00 | 2.78 2.76", "Hf2 | 1.08 -4.12 2.49 | -0.02 -0.01 0.03 | 0.00 0.00 | 2.76 2.74", "O14 | 4.55 2.20 2.17 | 0.06 0.06 -0.02 | 0.01 0.00 | -1.35 -1.35"]}, "curves_in_HSE06": {"columns": "x | Q in u½Å | the cell's energy in eV above its own minimum, of In_Hf–Si_Hf(0) | of In_Hf–Si_Hf(-1). Brackets mark a point that the curve leaves out, as one charge's electrons are changing their state there or before it, and a dash one that wasn't obtained.", "points": ["-0.78 | -4.58 | 2.633 | 7.282", "-0.61 | -3.54 | 1.432 | 5.425", "-0.43 | -2.49 | 0.631 | 3.903", "-0.27 | -1.56 | 0.225 | 2.875", "0.00 | 0.00 | 0.000 | 1.657", "0.20 | 1.17 | 0.086 | 1.066", "0.40 | 2.34 | 0.284 | 0.646", "0.60 | 3.50 | 0.518 | 0.331", "0.80 | 4.67 | (0.742) | 0.101", "1.00 | 5.84 | (0.955) | 0.000", "1.25 | 7.30 | (1.302) | 0.275", "1.35 | 7.91 | – | 0.639", "1.49 | 8.68 | – | 1.462", "1.60 | 9.36 | – | 2.675"]}, "host_crystal": {"primitive_cell_Å": ["5.1136 0.0000 -0.0068", "0.0000 5.1816 0.0000", "-0.8647 0.0000 5.2237"], "supercell_matrix": [[-1, 2, -1], [1, 2, 1], [2, -1, -1]], "nearest_image_Å": 12.4, "means_over_directions_in_r²SCAN": {"optical_permittivity": 4.55, "static_permittivity": 17.6, "mean_longitudinal_optical_phonon_meV": 83}, "masses_of_one_band_and_valley_in_HSE06": {"electron": {"density_of_states": 1.6, "harmonic_mean": 1.3}, "hole": {"density_of_states": 3.1, "harmonic_mean": 2.7}}}, "notes_on_the_results": {"notes_with_values_in_HSE06_unless_they_name_another_method": ["The search for starts, in HSE06 or r²SCAN, met a state well under its own lowest In_Hf–Si_Hf(0), at this charge or another, in which the host had rearranged further or another defect had formed. That state wasn't taken as a start.", "This In_Hf–Si_Hf(-1) lies 0.05 eV above the lowest that was found at that charge. The level between the two charges' lowest states is at 1.14 eV from the valence band's edge.", "When the lowest In_Hf–Si_Hf(-1) was given a hole, it relaxed to a state 0.29 eV above the lowest In_Hf–Si_Hf(0)."]}, "run_times": ["HSE06 relaxation and search for lower electronic states in our DFT code, 4 runs (144 atoms): 28 to 46 s each on one H100.", "HSE06 in our DFT code: both charges' relaxations, the points of both curves, and the searches for lower electronic states (144 atoms): 265 s on one H100.", "HSE06 relaxation of the perfect supercell, and band edges in the primitive cell, in our DFT code (144 atoms): 19 s on one H200.", "HSE06 electron–phonon couplings with the band edges in our DFT code (144 atoms): 164 s on one H100.", "DD-r²SCAN in our DFT code: both charges' relaxations, the points of both curves, and the searches for lower electronic states (144 atoms): 296 s on one H100.", "DD-r²SCAN relaxation of the perfect supercell, and band edges in the primitive cell, in our DFT code (144 atoms): 17 s on one H200.", "HISS in our DFT code: both charges' relaxations, the points of both curves, and the searches for lower electronic states (144 atoms): 331 s on one H100.", "HISS relaxation of the perfect supercell, and band edges in the primitive cell, in our DFT code (144 atoms): 49 s on one H200.", "r²SCAN in our DFT code: both charges' relaxations, the points of both curves, and the searches for lower electronic states (144 atoms): 1,267 s on 32 vCPUs (Intel Xeon 6975P-C).", "r²SCAN relaxation of the perfect supercell, and band edges in the primitive cell, in our DFT code (144 atoms): 20 s on 32 vCPUs (AMD EPYC)."]}